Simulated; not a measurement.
{"material": "amorphous Si₇₆Al₂₄ oxynitride with 57% N", "family": "silicate glasses and oxynitrides", "design": {"base": "Si", "second": "Al", "second_percent": 24, "third": null, "third_percent": 0, "fourth": null, "fourth_percent": 0, "nitrogen": 57}, "nominal_atomic_percent": {"Al": 9.74, "N": 33.86, "O": 25.54, "Si": 30.86}, "method": "One cell of this glass, which learned potentials quenched from the melt and DFT then relaxed. One cell's values scatter about the glass's. Springs kept the hot anions from pairing. So fast a quench leaves more disorder than a real glass has, and the composition may really crystallise or unmix. VASP then calculated the cells in r²SCAN+rVV10 at one k-point, without spin. A learned potential proposes how the ions follow a strain or a field, and directions in which it slides are pinned. That can leave one cell's modulus a fifth too high. The moduli are Voigt's averages, an upper bound. Neighbours are counted within 1.32 times the cation's usual distance to its three nearest anions, and their means are over the cations. The mean bond length averages each kind of bond's median. The formation energy is from the elements' crystals and molecules, with no correction. The electrons' responses are plain r²SCAN's. The spectrum is of independent electrons on a finer mesh, with the empty bands raised by HSE06's shift. Tauc's line is fitted where α is 30,000 to 200,000 per cm, and no gap is given where it ends well below the cells' lowest transitions. The index is at 633 nm, from ε∞ in a finite field, with that spectrum's dispersion.", "check_against_measurements": {"summary": "Against measurements on dense films and bulk glasses of oxides and oxynitrides, this method's mean error, and its root-mean-square error in a change, were: density 1% low and 5% (45 cases); Young's modulus 18% low and 21% (29 cases); index 1% high and 3% (34 cases); dielectric constant κ 3% low and 37% (76 cases); Tauc gap 13% low and 23% (31 cases, and 1 with no value). Over amorphous materials of all sorts, they were 1% high and 2% for 50 bond lengths, and 1% high and 13% for 53 coordination numbers. No formation energy or thermal conductivity was compared.", "properties": {"density": {"bar": "met", "least_change_taken_as_resolved": "12%"}, "Young's modulus": {"bar": "missed, with an error in a change of 21% (23% among films), against a bar of 11% and 64% for predicting no change", "least_change_taken_as_resolved": "26%"}, "refractive index": {"bar": "missed, with an error in a change of 4.1% among films, against a bar of 3.5% and 19% for predicting no change", "least_change_taken_as_resolved": "7%"}, "dielectric constant κ": {"bar": "missed, with an error in a change of 37% (45% among films), against a bar of 15% and 90% for predicting no change", "least_change_taken_as_resolved": "45%"}, "Tauc gap": {"bar": "missed, with an error in a change of 23%, against a bar of 9% and 39% for predicting no change", "least_change_taken_as_resolved": "26%"}, "mean bond length": {"bar": "missed, with an error in a change of 2.7% among films, against a bar of 2% and 22% for predicting no change", "least_change_taken_as_resolved": "4%"}, "mean coordination number": {"bar": "missed, with an error in a change of 13% (15% among films), against a bar of 10% and 69% for predicting no change", "least_change_taken_as_resolved": "17%"}}}, "atoms_in_the_cell": {"Al": 10, "N": 34, "O": 26, "Si": 31}, "density_g_per_cm3": 2.729, "youngs_modulus_gpa": 157.497, "mean_coordination": 3.951, "mean_bond_length_angstrom": 1.733, "formation_energy_ev_per_atom": -1.836, "static_dielectric_constant": 6.479, "refractive_index": 1.797, "tauc_gap_ev": 4.884, "bulk_modulus_gpa": 101.032, "shear_modulus_gpa": 63.498, "electronic_dielectric_constant": 3.156, "hse06_gap_between_levels_at_gamma_ev": 4.238, "failures": [], "structure_from_the_learned_potential": {"cubic_cell_side_angstrom": 10.765, "positions_angstrom": {"Al": [[10.585, 8.656, 3.532], [10.204, 5.657, 4.788], [9.702, 6.907, 0.982], [3.674, 10.222, 6.97], [8.95, 5.131, 7.65], [6.242, 7.669, 8.309], [7.926, 7.956, 4.087], [2.017, 1.581, 5.786], [9.321, 2.054, 8.219], [2.643, 3.904, 0.286]], "N": [[5.309, 5.953, 5.904], [5.552, 3.564, 7.936], [4.985, 8.543, 7.142], [3.137, 4.333, 2.077], [3.609, 8.222, 0.846], [1.837, 10.762, 6.988], [2.935, 2.627, 9.735], [0.858, 4.12, 0.305], [9.186, 3.083, 1.024], [6.054, 9.456, 1.369], [9.703, 1.337, 3.121], [7.143, 4.436, 5.675], [7.507, 8.963, 7.978], [0.709, 3.262, 2.758], [7.932, 1.598, 5.012], [7.107, 5.944, 8.192], [7.938, 2.367, 9.365], [10.207, 9.09, 9.667], [3.434, 10.196, 2.347], [6.897, 4.394, 10.456], [5.785, 7.421, 10.075], [9.468, 4.717, 9.404], [9.501, 3.92, 4.418], [1.357, 5.601, 4.184], [8.005, 7.089, 0.277], [9.563, 0.205, 7.948], [1.585, 8.216, 3.212], [1.508, 4.862, 8.603], [2.84, 2.886, 6.885], [1.279, 9.286, 0.528], [0.459, 2.154, 8.315], [4.422, 0.901, 7.981], [7.862, 9.837, 3.499], [0.299, 6.691, 10.512]], "O": [[2.873, 7.459, 5.622], [7.432, 1.065, 1.69], [5.578, 0.565, 3.587], [2.011, 7.716, 8.858], [5.209, 2.193, 5.644], [3.814, 6.274, 7.808], [6.336, 10.7, 6.128], [5.45, 4.526, 3.537], [3.775, 6.572, 3.41], [5.415, 2.092, 10.273], [4.052, 10.713, 10.488], [3.908, 10.09, 5.202], [7.123, 8.178, 5.548], [8.895, 3.33, 7.037], [10.156, 9.975, 4.622], [3.361, 5.801, 10.267], [2.876, 1.432, 4.226], [9.614, 7.297, 4.092], [9.863, 8.643, 1.747], [5.151, 5.959, 1.32], [9.856, 0.451, 0.659], [9.928, 5.496, 1.979], [9.883, 5.914, 6.473], [7.856, 9.753, 10.298], [7.058, 6.517, 3.617], [0.418, 1.994, 5.273]], "Si": [[0.499, 0.524, 7.814], [0.868, 8.154, 9.954], [6.298, 1.149, 5.105], [7.023, 8.52, 0.208], [4.115, 1.344, 9.615], [10.507, 4.039, 1.544], [10.489, 2.607, 3.97], [6.583, 9.216, 6.582], [2.327, 8.899, 1.838], [10.385, 9.719, 0.517], [6.371, 3.063, 9.413], [8.489, 3.648, 10.34], [4.22, 7.121, 6.459], [6.163, 4.918, 7.041], [8.781, 9.691, 8.84], [1.832, 4.409, 3.119], [4.419, 5.31, 2.595], [8.966, 0.236, 4.191], [3.77, 0.166, 3.848], [4.47, 2.408, 7.124], [6.315, 5.463, 4.567], [7.081, 6.013, 10.047], [2.574, 6.161, 8.797], [8.358, 3.272, 5.461], [0.297, 5.123, 9.844], [4.399, 6.894, 0.245], [2.375, 7.0, 4.133], [1.925, 3.099, 8.351], [6.768, 10.57, 2.469], [4.4, 9.761, 0.981], [9.01, 1.499, 1.592]]}}, "structure_relaxed_by_dft": {"cubic_cell_side_angstrom": 10.735, "positions_angstrom": {"Al": [[10.559, 8.645, 3.536], [10.183, 5.642, 4.778], [9.682, 6.896, 0.991], [3.653, 10.195, 6.949], [8.917, 5.127, 7.636], [6.215, 7.633, 8.277], [7.903, 7.934, 4.068], [2.015, 1.58, 5.761], [9.287, 2.042, 8.206], [2.641, 3.879, 0.295]], "N": [[5.293, 5.941, 5.884], [5.534, 3.556, 7.923], [4.956, 8.527, 7.127], [3.14, 4.299, 2.077], [3.595, 8.191, 0.845], [1.828, 10.733, 6.942], [2.921, 2.621, 9.7], [0.862, 4.12, 0.307], [9.155, 3.085, 1.038], [6.04, 9.424, 1.359], [9.679, 1.322, 3.111], [7.125, 4.425, 5.662], [7.48, 8.923, 7.951], [0.716, 3.239, 2.75], [7.918, 1.594, 5.008], [7.091, 5.926, 8.172], [7.915, 2.341, 9.361], [10.187, 9.083, 9.618], [3.431, 10.17, 2.338], [6.865, 4.379, 10.433], [5.766, 7.397, 10.045], [9.427, 4.726, 9.395], [9.49, 3.909, 4.416], [1.358, 5.576, 4.181], [7.997, 7.078, 0.263], [9.519, 0.203, 7.886], [1.582, 8.192, 3.204], [1.496, 4.854, 8.569], [2.826, 2.889, 6.856], [1.273, 9.275, 0.521], [0.452, 2.138, 8.286], [4.413, 0.902, 7.952], [7.843, 9.805, 3.491], [0.309, 6.686, 10.484]], "O": [[2.848, 7.43, 5.623], [7.401, 1.068, 1.693], [5.564, 0.57, 3.576], [2.027, 7.699, 8.835], [5.192, 2.198, 5.623], [3.829, 6.242, 7.801], [6.319, 10.678, 6.118], [5.441, 4.489, 3.534], [3.774, 6.547, 3.405], [5.387, 2.075, 10.259], [4.024, 10.67, 10.445], [3.9, 10.056, 5.18], [7.07, 8.157, 5.513], [8.866, 3.326, 7.036], [10.126, 9.949, 4.644], [3.358, 5.762, 10.247], [2.877, 1.445, 4.209], [9.593, 7.281, 4.09], [9.831, 8.635, 1.746], [5.149, 5.935, 1.32], [9.821, 0.463, 0.638], [9.913, 5.488, 1.98], [9.857, 5.91, 6.465], [7.846, 9.733, 10.257], [7.041, 6.493, 3.587], [0.405, 1.965, 5.268]], "Si": [[0.475, 0.523, 7.742], [0.872, 8.145, 9.918], [6.285, 1.156, 5.094], [7.011, 8.502, 0.197], [4.091, 1.336, 9.583], [10.484, 4.026, 1.547], [10.464, 2.59, 3.958], [6.554, 9.191, 6.564], [2.318, 8.879, 1.83], [10.351, 9.704, 0.505], [6.347, 3.042, 9.401], [8.458, 3.638, 10.323], [4.202, 7.101, 6.446], [6.145, 4.906, 7.025], [8.756, 9.665, 8.791], [1.84, 4.38, 3.123], [4.418, 5.279, 2.59], [8.94, 0.236, 4.192], [3.768, 0.172, 3.832], [4.454, 2.411, 7.102], [6.303, 5.445, 4.55], [7.074, 5.99, 10.019], [2.574, 6.137, 8.776], [8.344, 3.268, 5.454], [0.296, 5.121, 9.82], [4.391, 6.868, 0.249], [2.371, 6.976, 4.124], [1.91, 3.095, 8.32], [6.748, 10.536, 2.462], [4.388, 9.73, 0.971], [8.979, 1.499, 1.587]]}}, "run_times": ["melt and quench on the learned potential PET-MAD-S 1.6, 6 runs (96 to 101 atoms): 6,326 to 7,025 s each on 4 vCPUs (AMD EPYC).", "r²SCAN+rVV10 relaxation in VASP, 6 runs (96 to 101 atoms): 193 to 371 s each on 16 vCPUs (AMD EPYC).", "r²SCAN response to a field in VASP, 4 runs (96 to 101 atoms): 623 to 880 s each on 16 vCPUs (AMD EPYC).", "r²SCAN+rVV10 force constants in VASP, 4 runs (96 to 101 atoms): 361 to 723 s each on 16 vCPUs (AMD EPYC).", "r²SCAN+rVV10 elastic constants in VASP, 6 runs (96 to 101 atoms): 442 to 727 s each on 16 vCPUs (AMD EPYC, Intel Xeon).", "HSE06 levels in VASP, 4 runs (96 to 101 atoms): 84 to 139 s each on 16 vCPUs (AMD EPYC, Intel Xeon).", "r²SCAN optical spectrum in VASP, 4 runs (96 to 101 atoms): 421 to 645 s each on 16 vCPUs (AMD EPYC)."]}